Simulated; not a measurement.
{"formula": "BaFeSi4O10", "space_group": "P2_12_12", "property": "effective masses", "method": {"name": "r²SCAN+U without spin–orbit coupling or phonons, as the bare bands' conductivity masses, averaged over each edge's carriers at 300 K", "program": "The DFT code and BoltzTraP2 26.3.1"}, "notes": ["A carrier's mass is the harmonic mean over directions.", "The distance to the next band is the least at one k-point, among the states within 0.1 eV of the edge.", "A density-of-states mass is that of one band with both spins which would hold as many carriers.", "The moments are held in their order, which a real crystal may have lost at 300 K. Another order, even of nearly the same energy, can halve or double a heavy mass.", "Values are capped at 50 mₑ. A heavier mass is only rough, and the interpolation's noise can make it far too light.", "These masses can depend strongly on the U, and with the same U two codes differed by a quarter in one of our tests. Real carriers in such a crystal may hop as small polarons, which are left out.", "Coordinates of k are in the reciprocal axes of the conventional cell.", "The remaining notes are on the crystal's structure and ground state.", "In our tests on oxides, the gap in r²SCAN with a U missed measured ones by 0.5 eV on average, and was about as often too wide as too narrow.", "r²SCAN+U can choose the wrong magnetic order, or give one to a crystal that really has none."], "caution": "Some of these results are doubtful; see the notes after them.", "values": {"electron_mass_mₑ": 0.53, "electron_masses_by_direction_mₑ": {"along a": 0.51, "along b": 0.53, "along c": 0.56}, "electron_density_of_states_mass_mₑ": 0.33, "effective_density_of_conduction_states_at_300_K_per_cm3": 4.7e+18, "conduction_bottom_at": "Γ", "distance_to_the_next_conduction_band_of_its_spin_eV": 1.41, "distance_to_the_conduction_bottom_of_the_other_spin_eV": 0.19, "hole_mass_mₑ": "over 50", "hole_masses_by_direction_mₑ": {"along a": "over 50", "along b": "over 50", "along c": "over 50"}, "hole_density_of_states_mass_mₑ": 19, "effective_density_of_valence_states_at_300_K_per_cm3": 2e+21, "valence_top_at": "zone-boundary point k = (0, 0, 0.5)", "distance_to_the_next_valence_band_of_its_spin_eV": 0.0, "distance_to_the_valence_top_of_the_other_spin_eV": 0.52}, "structure": {"cell": {"a": 7.416, "b": 7.564, "c": 8.084}, "sites": [["Ba", "2a", 0, 0, 0.0236], ["Fe", "2b", 0, 0.5, 0.81], ["Si", "4c", 0.1846, 0.2798, 0.3279], ["Si", "4c", 0.2426, 0.6844, 0.2948], ["O", "4c", 0.0274, 0.7194, 0.2731], ["O", "4c", 0.1499, 0.2762, 0.8528], ["O", "4c", 0.1923, 0.2552, 0.5263], ["O", "4c", 0.2259, 0.6266, 0.7769], ["O", "4c", 0.2251, 0.9705, 0.7194]], "relaxed_in": "r²SCAN+U (U = 2.5 eV on Fe)", "starting_structure": "a calculated one from the Materials Project"}, "ground_state": {"method": "r²SCAN+U", "program": "dft", "energy_above_hull_meV_per_atom": 0, "magnetic_order": "ferromagnetic", "kind_of_order_is_decided_in_this_method": false}, "notes_on_the_results": {"notes": ["Holes, whose edge lies at the zone-boundary point k = (0, 0, 0.5): 81 mₑ along a, 91 along b and 480 along c, with a harmonic mean of 120. Their density-of-states mass, that of one band with both spins which would hold as many carriers as all their valleys do, is 18.5 mₑ. At the edge's own wavevector, the next band of its spin lies 0.06 eV lower. Among the states within 0.1 eV of the edge, that vertical distance falls to zero. The other spin's edge lies about 0.52 eV lower.", "A check of the slopes at some points suggests that the interpolation makes the holes about 10% too heavy.", "The remaining notes are on the crystal's structure and ground state.", "The magnetic order is undecided, since the lowest states are too close to rank with confidence.", "The gap depends on the order: in r²SCAN+U and on the same k-points, another state, with opposed spins and no net moment, has a gap that is 0.10 eV wider."], "on_the_method": {"known_error": "We have no test on magnets or on bands as narrow as its holes', whose masses depend strongly on the functional and the U, and whose real carriers often hop as small polarons."}}, "run_times": {"this_property": ["r²SCAN+U single point with band energies, 5 runs (32 atoms, 96 k-points, spin-polarised): from 84 s (bands at 88 k-points) to 3.7 min (bands at 320 k-points) on 16 vCPUs (AMD EPYC), summing to 11 min.", "BoltzTraP2, band interpolation and Boltzmann transport (32 atoms, 6 bands, 175 irreducible k-points): 3 s on 4 vCPUs (AMD EPYC).", "Together these used 3.0 vCPU-hours."]}}